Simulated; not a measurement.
{"formula": "KTcF5", "space_group": "C2/c", "property": "relaxed structure and formation energy", "method": {"name": "r²SCAN", "program": "dft", "known_error": "On oxides and halides in our tests, it missed measured formation enthalpies by 0.07 eV per atom and volumes by 1% on average. Its competing phases and elements may have used any of our builds. Put on one zero, their energies agreed within 0.13 meV per atom in nine of ten, but about one magnetic run in fifty ended in another state."}, "notes": ["The hull is built from a list of measured and predicted phases of these elements, in the same method. Most of those were relaxed by a learned potential and then loosely by DFT, which in a few left the potential's cell as it was.", "In our tests the cohesive energies of 22 transition metals missed by 0.4 eV per atom on average, and a compound carries its elements' errors in proportion.", "The density takes Tc's mass number as 98.", "A label such as F1 counts that element's sites, in the structure's order.", "The formation energy is relative to bcc K, hcp Tc and F₂ molecules.", "Our list of phases has no other structure of this formula, so none was compared.", "Technetium has no stable isotope, so this crystal is radioactive.", "r²SCAN can choose the wrong magnetic order, or give one to a crystal that really has none."], "caution": "Some of these results are doubtful; see the notes after them.", "values": {"formation_energy_eV_per_atom": -2.672, "energy_above_hull_meV_per_atom": 18, "cohesive_energy_eV_per_atom": 4.32, "band_gap_eV": 1.92, "gap_is_direct": true, "least_direct_gap_eV": 1.92, "density_g_per_cm3": 2.98, "volume_Å3_per_atom": 18.46, "magnetic_order": "antiferromagnetic", "kind_of_order_is_decided_in_this_method": true, "net_moment_μB_per_formula_unit": 0.0, "dimensions_of_bonding": 3, "is_polar": false, "nearest_neighbours_Å": {"Tc–F": 1.91, "K–F": 2.58}, "neighbours": {"K": "7 F (6 at 2.58 to 2.71 and 1 at 3.06 Å) [distorted KF₇ pentagonal bipyramid]", "Tc": "6 F (2 at 1.91, 2 at 1.92 and 2 at 2.00 Å) [TcF₆ octahedron, angles 87 to 93°]", "F1": "2 Tc at 2.00 Å (159° apart) and 1 K at 3.06 Å", "F2": "1 Tc at 1.92 Å and 2 K at 2.63 and 2.71 Å", "F3": "1 Tc at 1.91 Å and 1 K at 2.58 Å"}, "shortest_distances_of_other_pairs_Å": {"Tc–Tc": 3.93, "K–Tc": 3.96, "K–K": 3.96}, "lowest_mixture_of_other_formulas": [{"formula": "K2TcF6", "space_group": "P-3m1", "share_of_atoms": 0.643, "formation_energy_eV_per_atom": -2.863, "structure_is_from": "the Materials Project"}, {"formula": "TcF4", "space_group": "Fdd2", "share_of_atoms": 0.357, "formation_energy_eV_per_atom": -2.376, "structure_is_from": "our own calculations"}], "energy_above_that_mixture_meV_per_atom": 18}, "structure": {"cell": {"a": 9.744, "b": 7.329, "c": 7.87, "beta": 113.1}, "sites": [["K", "4e", 0, 0.469, 0.25], ["Tc", "4a", 0, 0, 0], ["F", "4e", 0, 0.0509, 0.25], ["F", "8f", 0.0149, 0.2595, 0.9747], ["F", "8f", 0.2121, 0.0206, 0.6061]], "relaxed_in": "r²SCAN", "before_relaxation": {"source": "a calculated one from the Alexandria database", "space_group": "C2/c", "cell": {"a": 9.786, "b": 7.43, "c": 7.953, "beta": 112.25}, "sites": [["K", "4e", 0, 0.4673, 0.25], ["Tc", "4a", 0, 0, 0], ["F", "4e", 0, 0.0619, 0.25], ["F", "8f", 0.0201, 0.2582, 0.9722], ["F", "8f", 0.2122, 0.0273, 0.6041]]}}, "notes_on_the_results": {"notes": ["DFT reaches this structure both by itself and after a learned potential has taken the relaxation's first steps. No distortion of lower symmetry was looked for, except any that an order of spins or orbitals brings, so the crystal may be unstable against one.", "Through its 6 F, Tc shares corners with 2 Tc (Tc–F–Tc 159°). That count leaves out K.", "The band gap is direct, at the zone-boundary point k = (1, 0, 0). The valence bands are as high at the zone-boundary point k = (1, 0, −0.5), to within 0.01 eV. The conduction bands are as low at Γ, to within 0.01 eV. Here k is in the reciprocal axes of the conventional cell.", "Without a U, the gap in r²SCAN of a compound with moments on an open d shell can be several times too narrow."]}, "run_times": {"relaxation_and_ground_state": ["The learned potential PET-MAD, first guess at the structure, which DFT may not use (14 atoms): 13 s on 4 vCPUs (Intel Xeon).", "r²SCAN single point, 12 runs: from 7 s (14 atoms, 30 k-points, light settings) to 21 s (28 atoms, 15 k-points, spin-polarised, light settings) on 4 vCPUs (AMD EPYC), summing to 2.8 min.", "r²SCAN single point, 4 runs (spin-polarised): from 8 s (28 atoms, 18 k-points, light settings) to 18 s (14 atoms, 144 k-points) on 16 vCPUs (AMD EPYC), summing to 47 s.", "r²SCAN relaxation, 3 runs (14 atoms, spin-polarised): from 8 s (30 k-points, 5 steps) to 17 s (45 k-points, 7 steps) on 16 vCPUs (AMD EPYC), summing to 39 s.", "r²SCAN single point with band energies, 2 runs (14 atoms, 144 k-points, spin-polarised): 22 s (bands at 67 k-points) and 24 s (bands at 181 k-points) on 16 vCPUs (AMD EPYC).", "Together these used 47 vCPU-minutes."]}}